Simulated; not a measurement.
{"formula": "Cr3H9S2O15", "space_group": "P1", "property": "electric field gradients and quadrupole couplings", "method": {"name": "r²SCAN+U+rVV10 (U = 1 eV on Cr)", "program": "dft", "known_error": "In our tests on 74 crystals, none a known magnet or with a U, 83 quadrupole couplings lay typically 10% from the measured ones, but small ones can be far off, and in four salts with nearly degenerate d orbitals Fe's Mössbauer splittings were mostly 1.6 to 3 times too large."}, "notes": ["The gradients are for atoms at rest. Vzz is the tensor's principal value of largest size. A coupling is the size of eQVzz/h, for the isotope's tabulated quadrupole moment Q (Stone, IAEA, INDC(NDS)-0833, 2021). A site's number counts its element's sites in the structure's order.", "The gradients are those of the magnetic state, whose order, uneven filling of the orbitals or slight distortion can give a site a gradient or an asymmetry that the structure's symmetry forbids. Where it makes a site's atoms differ, the largest is given. An NQR line leaves out the hyperfine field of that order, which would split it.", "Our tests had no ²H. Where water or a CH₃, NH₃ or NH₄ group turns, a measured coupling is an average, and can be far smaller.", "The remaining notes are on the crystal's structure and ground state.", "In our tests on oxides, the gap in r²SCAN with a U missed measured ones by 0.5 eV on average, and was about as often too wide as too narrow.", "r²SCAN+U+rVV10 can choose the wrong magnetic order, or give one to a crystal that really has none."], "caution": "Some of these results are doubtful; see the notes after them.", "values": {"sites": {"Cr1": {"Vzz_1e21_V_per_m2": 4.84, "asymmetry": 0.57, "isotope": "53Cr", "quadrupole_coupling_size_MHz": 17.6, "highest_NQR_line_MHz": 9.24}, "Cr2": {"Vzz_1e21_V_per_m2": 4.06, "asymmetry": 0.04, "isotope": "53Cr", "quadrupole_coupling_size_MHz": 14.7, "highest_NQR_line_MHz": 7.37}, "Cr3": {"Vzz_1e21_V_per_m2": 4.89, "asymmetry": 0.6, "isotope": "53Cr", "quadrupole_coupling_size_MHz": 17.7, "highest_NQR_line_MHz": 9.38}, "H1": {"Vzz_1e21_V_per_m2": 3.67, "asymmetry": 0.14, "isotope": "2H", "quadrupole_coupling_size_MHz": 0.253, "highest_NQR_line_MHz": 0.199}, "H2": {"Vzz_1e21_V_per_m2": 3.74, "asymmetry": 0.09, "isotope": "2H", "quadrupole_coupling_size_MHz": 0.259, "highest_NQR_line_MHz": 0.199}, "H3": {"Vzz_1e21_V_per_m2": 3.76, "asymmetry": 0.09, "isotope": "2H", "quadrupole_coupling_size_MHz": 0.26, "highest_NQR_line_MHz": 0.201}, "H4": {"Vzz_1e21_V_per_m2": 3.8, "asymmetry": 0.09, "isotope": "2H", "quadrupole_coupling_size_MHz": 0.262, "highest_NQR_line_MHz": 0.203}, "H5": {"Vzz_1e21_V_per_m2": 3.65, "asymmetry": 0.05, "isotope": "2H", "quadrupole_coupling_size_MHz": 0.253, "highest_NQR_line_MHz": 0.192}, "H6": {"Vzz_1e21_V_per_m2": 3.92, "asymmetry": 0.1, "isotope": "2H", "quadrupole_coupling_size_MHz": 0.271, "highest_NQR_line_MHz": 0.21}, "H7": {"Vzz_1e21_V_per_m2": 3.64, "asymmetry": 0.05, "isotope": "2H", "quadrupole_coupling_size_MHz": 0.251, "highest_NQR_line_MHz": 0.192}, "H8": {"Vzz_1e21_V_per_m2": 2.06, "asymmetry": 0.21, "isotope": "2H", "quadrupole_coupling_size_MHz": 0.143, "highest_NQR_line_MHz": 0.115}, "H9": {"Vzz_1e21_V_per_m2": 2.11, "asymmetry": 0.19, "isotope": "2H", "quadrupole_coupling_size_MHz": 0.146, "highest_NQR_line_MHz": 0.116}, "S1": {"Vzz_1e21_V_per_m2": -1.89, "asymmetry": 0.16, "isotope": "33S", "quadrupole_coupling_size_MHz": 3.17, "highest_NQR_line_MHz": 1.59}, "S2": {"Vzz_1e21_V_per_m2": -2.05, "asymmetry": 0.3, "isotope": "33S", "quadrupole_coupling_size_MHz": 3.44, "highest_NQR_line_MHz": 1.74}, "O1": {"Vzz_1e21_V_per_m2": -11.4, "asymmetry": 0.77, "Vzz_axis": "at 87° to the line to its nearest atom, an H", "isotope": "17O", "quadrupole_coupling_size_MHz": 7.07, "highest_NQR_line_MHz": 1.94}, "O2": {"Vzz_1e21_V_per_m2": 13.8, "asymmetry": 0.29, "Vzz_axis": "towards a neighbouring S", "isotope": "17O", "quadrupole_coupling_size_MHz": 8.56, "highest_NQR_line_MHz": 2.53}, "O3": {"Vzz_1e21_V_per_m2": 13.8, "asymmetry": 0.34, "Vzz_axis": "towards a neighbouring S", "isotope": "17O", "quadrupole_coupling_size_MHz": 8.56, "highest_NQR_line_MHz": 2.51}, "O4": {"Vzz_1e21_V_per_m2": -11.7, "asymmetry": 0.76, "Vzz_axis": "at 88° to the line to its nearest atom, an H", "isotope": "17O", "quadrupole_coupling_size_MHz": 7.24, "highest_NQR_line_MHz": 1.99}, "O5": {"Vzz_1e21_V_per_m2": -11.3, "asymmetry": 0.85, "Vzz_axis": "at 89° to the line to its nearest atom, an H", "isotope": "17O", "quadrupole_coupling_size_MHz": 6.99, "highest_NQR_line_MHz": 1.89}, "O6": {"Vzz_1e21_V_per_m2": 13.3, "asymmetry": 0.02, "Vzz_axis": "towards a neighbouring S", "isotope": "17O", "quadrupole_coupling_size_MHz": 8.25, "highest_NQR_line_MHz": 2.47}, "O7": {"Vzz_1e21_V_per_m2": 13.8, "asymmetry": 0.33, "Vzz_axis": "towards a neighbouring S", "isotope": "17O", "quadrupole_coupling_size_MHz": 8.56, "highest_NQR_line_MHz": 2.51}, "O8": {"Vzz_1e21_V_per_m2": 14.0, "asymmetry": 0.39, "Vzz_axis": "towards a neighbouring S", "isotope": "17O", "quadrupole_coupling_size_MHz": 8.66, "highest_NQR_line_MHz": 2.53}, "O9": {"Vzz_1e21_V_per_m2": 13.2, "asymmetry": 0.01, "Vzz_axis": "towards a neighbouring S", "isotope": "17O", "quadrupole_coupling_size_MHz": 8.19, "highest_NQR_line_MHz": 2.46}, "O10": {"Vzz_1e21_V_per_m2": -11.9, "asymmetry": 0.79, "Vzz_axis": "at 89° to the line to its nearest atom, an H", "isotope": "17O", "quadrupole_coupling_size_MHz": 7.4, "highest_NQR_line_MHz": 2.03}, "O11": {"Vzz_1e21_V_per_m2": 9.35, "asymmetry": 0.69, "Vzz_axis": "towards a neighbouring H", "isotope": "17O", "quadrupole_coupling_size_MHz": 5.79, "highest_NQR_line_MHz": 1.61}, "O12": {"Vzz_1e21_V_per_m2": 13.8, "asymmetry": 0.31, "Vzz_axis": "towards a neighbouring S", "isotope": "17O", "quadrupole_coupling_size_MHz": 8.57, "highest_NQR_line_MHz": 2.53}, "O13": {"Vzz_1e21_V_per_m2": 13.8, "asymmetry": 0.31, "Vzz_axis": "towards a neighbouring S", "isotope": "17O", "quadrupole_coupling_size_MHz": 8.56, "highest_NQR_line_MHz": 2.52}, "O14": {"Vzz_1e21_V_per_m2": 9.21, "asymmetry": 0.72, "Vzz_axis": "towards a neighbouring H", "isotope": "17O", "quadrupole_coupling_size_MHz": 5.7, "highest_NQR_line_MHz": 1.58}, "O15": {"Vzz_1e21_V_per_m2": -15.6, "asymmetry": 0.21, "Vzz_axis": "at 76° to the line to its nearest atom, an H", "isotope": "17O", "quadrupole_coupling_size_MHz": 9.65, "highest_NQR_line_MHz": 2.87}}}, "structure": {"cell": {"a": 6.951, "b": 6.97, "c": 6.973, "alpha": 62.8, "beta": 62.34, "gamma": 62.79}, "sites": [["Cr", "1a", 0, 0, 0], ["Cr", "1a", 0.0006, 0.5027, 0.4945], ["Cr", "1a", 0.4969, 0.0075, 0.4958], ["H", "1a", 0.1453, 0.9274, 0.461], ["H", "1a", 0.2846, 0.692, 0.1857], ["H", "1a", 0.3068, 0.7173, 0.8047], ["H", "1a", 0.3065, 0.3071, 0.214], ["H", "1a", 0.6869, 0.6995, 0.7833], ["H", "1a", 0.7055, 0.28, 0.2026], ["H", "1a", 0.7143, 0.3037, 0.8091], ["H", "1a", 0.8895, 0.9018, 0.5645], ["H", "1a", 0.9377, 0.098, 0.6067], ["S", "1a", 0.306, 0.314, 0.8031], ["S", "1a", 0.6848, 0.6957, 0.1933], ["O", "1a", 0.1185, 0.7377, 0.2338], ["O", "1a", 0.1634, 0.1743, 0.9976], ["O", "1a", 0.1657, 0.5077, 0.6622], ["O", "1a", 0.2604, 0.2664, 0.3789], ["O", "1a", 0.2689, 0.8807, 0.766], ["O", "1a", 0.3934, 0.4024, 0.8901], ["O", "1a", 0.503, 0.1749, 0.6602], ["O", "1a", 0.486, 0.8372, 0.3352], ["O", "1a", 0.5995, 0.6065, 0.1055], ["O", "1a", 0.7249, 0.1258, 0.2222], ["O", "1a", 0.7463, 0.7522, 0.617], ["O", "1a", 0.8225, 0.5047, 0.3365], ["O", "1a", 0.8274, 0.8355, -0.0011], ["O", "1a", 0.8812, 0.2523, 0.7489], ["O", "1a", 0.9819, 0.0088, 0.5025]], "relaxed_in": "r²SCAN+U+rVV10 (U = 1 eV on Cr)", "starting_structure": "a guess, made by putting other elements into another crystal's structure, and relaxing or resizing it with learned potentials"}, "ground_state": {"method": "r²SCAN+U+rVV10", "program": "dft", "energy_above_hull_meV_per_atom": 0, "magnetic_order": "antiferromagnetic"}, "notes_on_the_results": {"notes": ["By Löwdin's projections, O12's p orbital along the axis of Vzz holds 1.44 electrons, and the two across it 1.78 each on average; O15's p orbital along the axis of Vzz holds 1.92 electrons, and the two across it 1.51 each on average; O8's p orbital along the axis of Vzz holds 1.44 electrons, and the two across it 1.79 each on average. These counts move charge from anions to cations, so they compare only between sites with like neighbours, and to about 0.03 electron. In our tests such counts followed large changes of a gradient, but not always those of about 10%.", "Where the asymmetry is near 1, Vzz's sign and axis say little."]}, "run_times": {"this_property": ["r²SCAN+U+rVV10 single point with electric field gradients (58 atoms, 90 k-points, spin-polarised): 4.9 min on 16 vCPUs (Intel Xeon).", "r²SCAN+U+rVV10 single point (58 atoms, 90 k-points, spin-polarised): 6.7 min on 16 vCPUs (Intel Xeon).", "Together these used 3.1 vCPU-hours."]}}